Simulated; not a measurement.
{"formula": "Cu4Ag3Au2", "space_group": "C2/m", "property": "Mössbauer parameters", "of": {"nucleus": "197Au"}, "method": {"name": "r²SCAN", "program": "dft", "known_error": "Those of linear gold(I) were 11 to 38% too small, and those of square-planar gold(III) up to 1.9 mm/s off, most of all where the measured one is near zero."}, "notes": ["Spin–orbit coupling is left out, which can move the gradients at and beside Au. In our tests it moved some heavy elements' by next to nothing, and Bi's in Bi₂Se₃ by over half."], "values": {"sites": {"Au": {"isomer_shift_mm_per_s": null, "quadrupole_splitting_mm_per_s": 0.32, "Vzz_1e21_V_per_m2": 2.87, "asymmetry": 0.51, "Vzz_axis": "at 48° to its shortest bond (to Cu)"}}}, "structure": {"cell": {"a": 8.269, "b": 4.029, "c": 8.183, "beta": 102.43}, "sites": [["Cu", "4i", 0.0003, 0, 0.6667], ["Cu", "4i", 0.3347, 0, 0.1107], ["Ag", "2a", 0, 0, 0], ["Ag", "4i", 0.3345, 0, 0.4354], ["Au", "4i", 0.3333, 0, 0.7849]], "relaxed_in": "r²SCAN", "starting_structure": "a calculated one from the Alexandria database"}, "ground_state": {"method": "r²SCAN", "program": "dft", "energy_above_hull_meV_per_atom": 73, "magnetic_order": "none"}, "notes_on_the_results": {"notes": ["The parameters are for atoms at rest. Velocities are for the γ ray of 77.3 keV. The splitting has the sign of eQVzz, for the ground level's tabulated quadrupole moment Q of +547 mb (Stone, IAEA, INDC(NDS)-0833, 2021).", "At Au the isomer shift comes out as +2.11 mm/s.", "At Au, a coarser mesh of k-points changes the quadrupole splitting by 0.05 mm/s.", "By Löwdin's projections in the DFT code, Au's d orbitals hold 9.77 electrons, and dxy + dx²−y² − (dxz + dyz)/2 − dz² is 0.00, with z along the axis of Vzz. These counts move charge from anions to cations, so they compare only between sites with like neighbours, and to about 0.03 electron. A positive imbalance makes Vzz more positive, but uneven p orbitals, which aren't counted, often outweigh it.", "The isomer shift is against a source in Pt, from the density at the nucleus by a straight line that is fitted to the measured shifts of 12 sites. It misses those by nearly a fifth of their range, so the shift isn't given as a value."]}, "run_times": {"this_property": ["r²SCAN single point with electric field gradients (9 atoms, 3,072 k-points): 38 s on 16 vCPUs (Intel Xeon).", "r²SCAN single point with electric field gradients on a coarser k-mesh as a check (9 atoms, 1,536 k-points): 27 s on 16 vCPUs (Intel Xeon).", "r²SCAN single point (9 atoms, 720 k-points): 23 s on 16 vCPUs (AMD EPYC).", "Together these used 23 vCPU-minutes."]}}